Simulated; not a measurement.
{"formula": "YAgAl2", "space_group": "Cmcm", "property": "electric field gradients and quadrupole couplings", "method": {"name": "r²SCAN", "program": "dft", "known_error": "In our tests on 74 crystals, 83 quadrupole couplings of various elements lay typically 10% from the measured ones, and within 25% four times in five, though small ones can be far off."}, "notes": ["The gradients are for atoms at rest. Vzz is the tensor's principal value of largest size. A coupling is the size of eQVzz/h, for the isotope's tabulated quadrupole moment Q (Stone, IAEA, INDC(NDS)-0833, 2021)."], "caution": "Some of these results are doubtful; see the notes after them.", "values": {"sites": {"Y": {"Vzz_1e21_V_per_m2": 1.32, "asymmetry": 0.22}, "Ag": {"Vzz_1e21_V_per_m2": 2.78, "asymmetry": 0.99}, "Al": {"Vzz_1e21_V_per_m2": 0.94, "asymmetry": 0.52, "Vzz_axis": "at 75° to its shortest bond (to Al)", "isotope": "27Al", "quadrupole_coupling_size_MHz": 3.33, "highest_NQR_line_MHz": 0.952}}}, "structure": {"cell": {"a": 4.492, "b": 10.361, "c": 6.773}, "sites": [["Y", "4c", 0, 0.0838, 0.25], ["Ag", "4c", 0, 0.7936, 0.25], ["Al", "8f", 0, 0.3758, 0.0537]], "relaxed_in": "r²SCAN", "starting_structure": "a calculated one from the Alexandria database"}, "ground_state": {"method": "r²SCAN", "program": "dft", "energy_above_hull_meV_per_atom": 48, "magnetic_order": "none"}, "notes_on_the_results": {"notes": ["By Löwdin's projections, Al's p orbital along the axis of Vzz holds 0.78 electrons, and the two across it 0.86 each on average. These counts move charge from anions to cations, so they compare only between sites with like neighbours, and to about 0.03 electron. In our tests an imbalance of under 0.2 electron followed the gradient poorly.", "At Y and Ag, a coarser mesh of k-points may change the gradient by up to a quarter, or by 0.04 × 10²¹ V/m² where it is small.", "Where the asymmetry is near 1, Vzz's sign and axis say little.", "The remaining notes are on the crystal's structure and ground state.", "Another structure of this formula, one built by analogy with a form of PrAgAl₂, in space group R-3m, lies 30 meV per atom below the crystal."]}, "run_times": {"this_property": ["r²SCAN single point with electric field gradients, 2 runs (8 atoms): 11 s (1,344 k-points) and 13 s (2,592 k-points) on 16 vCPUs (AMD EPYC).", "r²SCAN single point (8 atoms, 576 k-points): 17 s on 4 vCPUs (AMD EPYC).", "Together these used 7.5 vCPU-minutes."]}}